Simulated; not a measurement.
{"series": "The resistivity of P paired with a vacancy or a displaced atom in conductors for wiring (those whose own defects typically add over 60 µΩ·cm per at.%)", "what_changes": "the conductor, and the pair", "about": "These values are gathered from the members' own records, and the series may have further members that aren't given here. A pair of members is compared in the methods that have both. The methods disagree on it if two put it in opposite orders, each by more than any stated margin, and it's otherwise too close to tell if one is within that margin. Signs are counted likewise. A percentage is null where the mean size is within the margin. Agreement between methods doesn't show that they're right.", "quantities": [{"quantity": "the added resistivity in the dilute limit, in µΩ·cm per at.%, as a mean over directions", "methods_and_checks": ["The cold residual resistivity of a lone relaxed defect, by plane-wave PAW DFT, with no spin–orbit coupling. This method passed its lab check on elemental metals. The main method differed from the measured residual resistivities of 67 solutes and vacancies, in 12 elemental metals, by 30% on average, where our limit for passing is 35%. The 6 vacancies were off by a factor of 1.6 on average (5 too high), and the 12 solutes in cobalt by a factor of 1.6 on average (11 too low). The worst was a magnetic solute, too low by a factor of 4.9 in r²SCAN, but within a quarter in three other functionals. The main method differed from 6 less certain values, among them Ru's only two, by a factor of 2.3 on average. We found no measurement for Rh, Ir or a compound."], "members": [{"member": "CoSi: P on one of Si's sites, near Si on the Co site", "note": "Its final runs have a smearing of 0.03 eV, in place of our usual 0.1, unless this note says otherwise. Defects add very much in this crystal, as they do in semimetals. The value is only the slope at vanishing concentration, with the pure, cold crystal's Fermi level. A whole at.% would shift and blur the bands, and may add far less, as it may at room temperature. Its r²SCAN energy of formation is about 0.6 eV lower than in the small cell, and so may not have converged. In r²SCAN the pair is hardly bound, if at all, as its energy is +0.10 eV against two separate defects, P on the Si site and Si on the Co site. Another form lies within 0.04 eV, and may be the real one. In r²SCAN, PBEsol, RPBE and LAK the program warns that the defect's disturbance fills the supercell.", "r²SCAN": 4170.0, "PBEsol": 3200.0, "RPBE": 3150.0, "LAK": 5400.0}, {"member": "RhSi: P on one of Si's sites, near Si on the Rh site", "note": "Defects add very much in this crystal, as they do in semimetals. The value is only the slope at vanishing concentration, with the pure, cold crystal's Fermi level. A whole at.% would shift and blur the bands, and may add far less, as it may at room temperature. In r²SCAN the pair is hardly bound, if at all, as its energy is +0.03 eV against two separate defects, P on the Si site and Si on the Rh site. Another form lies within 0.04 eV, and may be the real one.", "r²SCAN": 199.0, "PBEsol": 201.0, "RPBE": 210.0, "LAK": 206.0}, {"member": "TiSi: P on one of Si's sites, near Si on the Ti site", "note": "Defects add very much in this crystal, as they do in semimetals. The value is only the slope at vanishing concentration, with the pure, cold crystal's Fermi level. A whole at.% would shift and blur the bands, and may add far less, as it may at room temperature.", "r²SCAN": 77.2, "PBEsol": 72.2, "RPBE": 67.6, "LAK": 77.1}, {"member": "VSi2: P on one of Si's sites, near Si on the V site", "note": "Defects add very much in this crystal, as they do in semimetals. The value is only the slope at vanishing concentration, with the pure, cold crystal's Fermi level. A whole at.% would shift and blur the bands, and may add far less, as it may at room temperature.", "r²SCAN": 66.0, "PBEsol": 61.3, "RPBE": 63.1, "LAK": 69.3}], "agreement": {"margin": 0.1, "all methods": {"on_each_member's_sign": {"agree": 4, "disagree": 0}, "on_each_pair's_order": {"agree": 6, "disagree": 0}}, "PBEsol against r²SCAN": {"on_each_member's_sign": {"agree": 4, "disagree": 0}, "on_each_pair's_order": {"agree": 6, "disagree": 0}, "mean_difference": -244.0, "mean_absolute_difference_as_percent_of_the_mean_size": 21.8, "mean_absolute_difference_in_changes_between_members_as_percent_of_their_mean_size": 23.5}, "RPBE against r²SCAN": {"on_each_member's_sign": {"agree": 4, "disagree": 0}, "on_each_pair's_order": {"agree": 6, "disagree": 0}, "mean_difference": -255.0, "mean_absolute_difference_as_percent_of_the_mean_size": 23.1, "mean_absolute_difference_in_changes_between_members_as_percent_of_their_mean_size": 24.9}, "LAK against r²SCAN": {"on_each_member's_sign": {"agree": 4, "disagree": 0}, "on_each_pair's_order": {"agree": 6, "disagree": 0}, "mean_difference": 310.0, "mean_absolute_difference_as_percent_of_the_mean_size": 27.5, "mean_absolute_difference_in_changes_between_members_as_percent_of_their_mean_size": 29.7}}}]}